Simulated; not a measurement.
{"formula": "BiPtScO6", "space_group": "P4_2nm", "property": "electric field gradients and quadrupole couplings", "method": {"name": "r²SCAN", "program": "dft", "known_error": "In our tests on 74 crystals, 83 quadrupole couplings of various elements lay typically 10% from the measured ones, and within 25% four times in five, though small ones can be far off."}, "notes": ["The gradients are for atoms at rest. Vzz is the tensor's principal value of largest size. A coupling is the size of eQVzz/h, for the isotope's tabulated quadrupole moment Q (Stone, IAEA, INDC(NDS)-0833, 2021, and for Bi arXiv:2503.19488). A site's number counts its element's sites in the structure's order. The gradients are calculated with harder PAW data than usual, which can change the gradients at elements other than Bi by about a tenth.", "Spin–orbit coupling is left out, which can move the gradients at and beside Bi and Pt. In our tests it moved some heavy elements' by next to nothing, and Bi's in Bi₂Se₃ by over half."], "caution": "Some of these results are doubtful; see the notes after them.", "values": {"sites": {"Bi": {"Vzz_1e21_V_per_m2": 15.6, "asymmetry": 0.59, "Vzz_axis": "at right angles to c", "isotope": "209Bi", "quadrupole_coupling_size_MHz": 160, "highest_NQR_line_MHz": 25.8}, "Pt": {"Vzz_1e21_V_per_m2": null}, "Sc": {"Vzz_1e21_V_per_m2": 2.41, "asymmetry": 0.83, "isotope": "45Sc", "quadrupole_coupling_size_MHz": 12.8, "highest_NQR_line_MHz": 2.55}, "O1": {"Vzz_1e21_V_per_m2": 12.5, "asymmetry": 0.81, "isotope": "17O", "quadrupole_coupling_size_MHz": 7.74, "highest_NQR_line_MHz": 2.11}, "O2": {"Vzz_1e21_V_per_m2": -13.7, "asymmetry": 0.74, "isotope": "17O", "quadrupole_coupling_size_MHz": 8.45, "highest_NQR_line_MHz": 2.33}, "O3": {"Vzz_1e21_V_per_m2": 13.2, "asymmetry": 0.98, "isotope": "17O", "quadrupole_coupling_size_MHz": 8.18, "highest_NQR_line_MHz": 2.17}}}, "structure": {"cell": {"a": 4.766, "c": 9.703}, "sites": [["Bi", "2a", 0, 0, 0], ["Pt", "2a", 0, 0, 0.3345], ["Sc", "2a", 0, 0, 0.6681], ["O", "4c", 0.1857, 0.1857, 0.4975], ["O", "4c", 0.1891, 0.1891, 0.1771], ["O", "4c", 0.2025, 0.2025, 0.8318]], "relaxed_in": "r²SCAN", "starting_structure": "a calculated one from the Alexandria database"}, "ground_state": {"method": "r²SCAN", "program": "dft", "energy_above_hull_meV_per_atom": 65, "magnetic_order": "none"}, "notes_on_the_results": {"notes": ["In 10²¹ V/m², Vzz comes out as −8.55 (asymmetry 0.02) at Pt. That isn't given as a value, since it's what is left of large parts that cancel, on which our codes have disagreed.", "By Löwdin's projections, Bi's p orbital along the axis of Vzz holds 0.54 electrons, and the two across it 0.56 each on average. These counts move charge from anions to cations, so they compare only between sites with like neighbours, and to about 0.03 electron. In our tests an imbalance of under 0.2 electron followed the gradient poorly.", "Where the asymmetry is near 1, Vzz's sign and axis say little.", "The remaining notes are on the crystal's structure and ground state.", "In r²SCAN, a gap as narrow as this crystal's is often half the real one, or less."]}, "run_times": {"this_property": ["r²SCAN single point with electric field gradients (18 atoms, 192 k-points, 800 eV cutoff): 52 s on 4 vCPUs (AMD EPYC).", "r²SCAN single point (18 atoms, 192 k-points): 30 s on 4 vCPUs (AMD EPYC).", "Together these used 5.5 vCPU-minutes."]}}